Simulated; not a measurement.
{"formula": "InN", "space_group": "P6_3mc", "property": "the optical frequencies, with the atoms that move in each", "method": {"name": "lattice dynamics at Γ, starting from the crystal as relaxed in PBE", "program": "our DFT code", "run_in": "PBE", "as_run": ["Our DFT code calculated the vibrations at Γ by perturbation theory in PBE, for the relaxed crystal."], "in_general": "The harmonic frequencies at the zone centre of the primitive cell are calculated in the ground state's own method and magnetic order, for a metal or an insulator. They leave out the longitudinal shift, anharmonicity and the rest of the zone, so they can't show that a crystal is stable. Against 15 or more crystals' measurements, r²SCAN's and HSE06's highest frequency was typically 2 or 3% off, more if soft. Our DFT code gives the force constants, or VASP the forces on displaced atoms, from which our own scripts take them. The scripts impose the crystal's symmetry and the acoustic sum rule, and find the modes."}, "notes": ["Our DFT code calculated the vibrations at Γ by perturbation theory in PBE, for the relaxed crystal."], "structure": {"cell": {"a": 3.58, "c": 5.787}, "sites": [["In", "2b", "1/3", "2/3", 0], ["N", "2b", "1/3", "2/3", 0.3788]], "relaxed_in": "PBE", "starting_structure": "a measured one from the Crystallography Open Database"}, "values": {"lowest_optical_vibration_at_Γ_in_cm⁻¹": 84, "highest_vibration_at_Γ_without_the_longitudinal_shift_in_cm⁻¹": 540}, "notes_on_the_results": {"notes": ["Optical vibrations at Γ in cm⁻¹, each with the element that has the largest share of its kinetic energy: 84 (×2, 92% In), 213 (100% In), 418 (89% N), 443 (×2, 89% N), 456 (×2, 92% N), 540 (100% N).", "Each element's frequency in cm⁻¹, if one of its atoms moved in every primitive cell, all in step, with the other atoms held, as a root mean square over sites and directions: In 160 and N 443. That leaves out the forces between an atom and its own copies, the nearest 3.6 Å away, so an atom that moved alone could be far faster. The root mean square of all the frequencies at Γ, with the three acoustic ones as zero, is 333 cm⁻¹."]}, "run_times": {"this_calculation": ["Our DFT code, PBE DFPT Γ-point phonons with their ground state (4 atoms, 3,888 k-points): 3.5 min on 16 vCPUs (Intel Xeon)."]}}